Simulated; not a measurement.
{"formula": "MgTiRh4Zn2", "space_group": "P4/mmm", "property": "Raman spectrum", "method": {"name": "harmonic modes at Γ, from force constants by perturbation theory in r²SCAN", "program": "The DFT code, with our own scripts for the modes and their symmetries", "known_error": "In our tests on 8 metals, half of 23 measured Raman lines were met within 2.1%, but three were 13 to 15% off."}, "notes": ["The lines' areas aren't calculated.", "The k-points can move a metal's low modes far: in our tests a denser mesh raised one by half in one metal, and made a large imaginary one real in another."], "caution": "Some of these results are doubtful; see the notes after them.", "structure": {"cell": {"a": 4.27, "c": 6.078}, "sites": [["Mg", "1a", 0, 0, 0], ["Ti", "1d", 0.5, 0.5, 0.5], ["Rh", "4i", 0, 0.5, 0.2546], ["Zn", "1b", 0, 0, 0.5], ["Zn", "1c", 0.5, 0.5, 0]], "relaxed_in": "r²SCAN", "starting_structure": "a calculated one from the Open Quantum Materials Database"}, "values": {"lines_allowed_by_symmetry": 4, "strongest_line_cm-1": null, "strongest_line_percent_of_area": null, "strongest_line_efficiency_1e-9_per_cm_per_sr": null, "total_efficiency_1e-9_per_cm_per_sr": null, "lines": [{"frequency_cm-1": 138, "symmetry": "Eg", "kinetic_energy_and_motion": "Rh 100%"}, {"frequency_cm-1": 187, "symmetry": "A1g", "kinetic_energy_and_motion": "Rh 100%"}, {"frequency_cm-1": 188, "symmetry": "Eg", "kinetic_energy_and_motion": "Rh 100%"}, {"frequency_cm-1": 188, "symmetry": "B1g", "kinetic_energy_and_motion": "Rh 100%"}], "optical_modes_by_where_symmetry_allows_them": {"Raman": "A1g + B1g + 2Eg", "infrared": "4A2u + 5Eu", "neither Raman nor infrared": "B2u"}}, "ground_state": {"method": "r²SCAN", "program": "dft", "energy_above_hull_meV_per_atom": 0, "magnetic_order": "none"}, "notes_on_the_results": {"notes": ["In r²SCAN the crystal has no gap, so any laser would be in resonance.", "A separate calculation of its harmonic spectrum, by frozen waves, found no imaginary mode at its own wavevectors."]}, "run_times": {"this_property": ["r²SCAN DFPT Γ-point phonons with their ground state (8 atoms, 768 k-points): 8.4 min on 16 vCPUs (Intel Xeon)."]}}